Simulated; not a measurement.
{"material": "amorphous Si₀.₉Mg₀.₁O₁.₉ on monolayer WS₂", "family": "amorphous insulators on monolayer channels", "design": {"channel": "WS2", "host": "Si", "guest": "Mg", "share": 0.1, "nitrogen": 0}, "what": "one periodic stack of amorphous Si₀.₉Mg₀.₁O₁.₉ and monolayer WS₂, with two interfaces", "formula": "Mg4W12H8O88S24Si40", "method": "A stack is periodic, with one perfect trigonal prismatic sheet of 12 formula units between the two faces of a film of the insulator. The film was melted and quenched alone by the learned potential PET-MAD, with every mass set to 25 u, and four hydrogens on each face, which extra anions balance (two H₂O in an oxide). Restraints kept it within 21 Å, the anions apart, and each hydrogen on an anion near its face. That potential, with D3's dispersion, laid the sheet on the film and set the stack's height. Then r²SCAN+rVV10 relaxed its atoms for up to about eight steps at Γ, and r²SCAN at one other k-point lined up the sheet and the film's middle by the potentials at their atoms. The insulator's edges are medians over 6 cells of the glass alone, which PET-MAD quenched and r²SCAN relaxed. They are from PBE0 with 1/ε∞ of exact exchange, in one snapshot of PET-MAD's zero-point and 300 K vibrations. The sheet is cut from the 2H crystal, as r²SCAN+rVV10 relaxes that. Its edges are the free sheet's in HSE06, each moved as spin–orbit coupling moves r²SCAN's. The code is our DFT code, but for the crystal, the spin–orbit shifts and the glass's ε∞, which are VASP's.", "check_against_measurements": {"summary": "This method failed its check, against 20 barriers for holes by photoemission on MoS₂ and WS₂ of one or more layers. A change of insulator was 1.31 eV off (root mean square), where 0.5 was allowed and predicting no change gives 1.28. The values were 1.0 eV off, and the worst, one each of TiO₂ and ZnO, 2.5 eV. Three changes of channel on silica were 0.95 eV off, against 0.57. Six conduction edges by internal photoemission were from 0.4 eV too low to 1.4 eV too high. These figures are from before hydrogen was tethered to the anions in the melt. The channel's gap, which the barrier for electrons subtracts, is unchecked, as are the density, the permittivity and the bonds.", "properties": {}}, "caveats": ["The barriers rest on the dipoles of the film's faces, which the potential and the assumed amount of hydrogen set, and the standard errors leave that out. The potential feels no long-range field, and nothing keeps a film unpolarised. So a stack's barriers are for the film's middle, between faces whose own can differ by 2 eV. An insulator that is grown on a sheet may meet it quite differently, and its screening of the sheet's gap isn't included.", "A stack has a gap if r²SCAN gives it over 0.3 eV at its one k-point. The others are averaged in, and the mean is unsound if they are the majority.", "By our own rule, a cell is partly crystallised if its cations' strongest Bragg peak is over half a perfect crystal's. Glassy ones have 0.15 to 0.4 of it, and some lie between.", "The hybrid's gaps of these glasses can miss those of real films by about 2 eV either way. Silica's is 9.9 eV against a measured 8.9 (Afanas'ev and Stesmans, 2000).", "The quick quench leaves defects in some films, such as molecules of water, or silicon with under four anions."], "against_photoemission": "This very pair wasn't compared. In the check's SiO₂ on monolayer WS₂, the barrier for holes is 0.97 eV above one group's measured value. In the check's SiO₂ on multilayer WS₂, the insulator's conduction edge over the channel's valence edge is 0.59 eV above one group's measured value, and the barrier for holes is 0.85 eV above one group's measured value. This design may miss by another amount.", "this_stack": {"electron_barrier_ev": 2.589, "hole_barrier_ev": 4.188, "r2scan_gap_at_one_k_point_ev": 2.484}, "mean_of_all_stacks": {"electron_barrier_ev": 2.472, "hole_barrier_ev": 4.305, "percent_with_a_gap": 100.0}, "partly_crystallised": false, "strongest_bragg_peak_of_the_cations": 0.185, "closest_pair_across_without_hydrogen": {"atoms": "S–O", "angstrom": 3.02}, "hydrogens_on_no_anion": 0, "oxygens_with_two_or_more_hydrogens": 0, "silicons_with_under_four_anions": 1, "quench_ps": 13.8, "structure_from_learned_potential": {"lattice_angstrom": [[10.97, 0.0, 0.0], [-5.485, 9.5, 0.0], [0.0, 0.0, 26.564]], "sites_fractional": [["W", 0.169, 0.6613, 0.059], ["S", 0.8387, 0.3314, 0.0025], ["S", 0.8364, 0.3297, 0.1186], ["W", 0.3367, 0.9975, 0.0589], ["S", 0.0027, 0.6626, 0.0007], ["S", 0.0044, 0.6646, 0.1183], ["W", 0.1703, 0.1634, 0.0598], ["S", 0.8366, 0.8295, 0.0004], ["S", 0.8372, 0.8297, 0.1181], ["W", 0.3371, 0.4965, 0.0599], ["S", 0.0036, 0.1631, 0.0009], ["S", 0.0028, 0.1617, 0.1188], ["W", 0.5051, 0.8294, 0.0585], ["S", 0.1703, 0.4952, 0.0007], ["S", 0.1709, 0.4975, 0.1188], ["W", 0.5032, 0.3299, 0.0599], ["S", 0.1701, 0.9973, 0.0003], ["S", 0.1705, 0.996, 0.1181], ["W", 0.67, 0.6629, 0.0594], ["S", 0.337, 0.33, 0.0012], ["S", 0.3371, 0.3299, 0.119], ["W", 0.8367, 0.9959, 0.0595], ["S", 0.5035, 0.6615, 0.0002], ["S", 0.5043, 0.6645, 0.1183], ["W", 0.6698, 0.1621, 0.0598], ["S", 0.3366, 0.8298, 0.0001], ["S", 0.3372, 0.8295, 0.1157], ["W", 0.837, 0.4978, 0.0601], ["S", 0.5044, 0.1641, 0.0011], ["S", 0.5031, 0.1623, 0.1184], ["W", 0.0036, 0.8299, 0.0592], ["S", 0.67, 0.4954, 0.0009], ["S", 0.6699, 0.4969, 0.1188], ["W", 0.0052, 0.3297, 0.0603], ["S", 0.6717, 0.9978, 0.0002], ["S", 0.6698, 0.9957, 0.118], ["O", 0.0258, 0.7176, 0.7019], ["O", 0.2299, 0.4069, 0.7421], ["Si", 0.8135, 0.9148, 0.8555], ["O", 0.742, 0.2789, 0.4788], ["Si", 0.047, 0.3299, 0.6423], ["O", 0.9973, 0.3995, 0.5011], ["O", 0.5583, 0.3031, 0.5249], ["O", 0.8705, 0.6481, 0.8879], ["O", 0.2254, 0.2737, 0.8561], ["O", 0.2842, 0.5058, 0.25], ["O", 0.7475, 0.7029, 0.4323], ["O", 0.6426, 0.101, 0.2408], ["O", 0.5422, 0.4354, 0.6068], ["O", 0.327, 0.2916, 0.5431], ["Si", 0.5702, 0.2038, 0.482], ["Si", 0.8486, 0.1429, 0.7801], ["O", 0.9886, 0.9334, 0.4506], ["O", 0.6924, 0.2098, 0.9032], ["O", 0.6665, 0.8294, 0.7033], ["O", 0.9931, 0.1696, 0.7562], ["O", 0.2759, 0.5196, 0.5167], ["O", 0.8839, 0.2733, 0.6577], ["O", 0.1923, 0.9439, 0.6563], ["O", 0.8949, 0.4526, 0.7244], ["O", 0.432, 0.1564, 0.2464], ["O", 0.4373, 0.2671, 0.9], ["O", 0.7899, 0.9643, 0.4162], ["O", 0.3191, 0.7863, 0.4929], ["Si", 0.3865, 0.2272, 0.3971], ["O", 0.5324, 0.6399, 0.3033], ["Mg", 0.8546, 0.5239, 0.2949], ["Si", 0.4054, 0.2374, 0.7436], ["O", 0.2422, 0.0615, 0.4883], ["Si", 0.1478, 0.9747, 0.4395], ["Si", 0.7406, 0.7772, 0.6616], ["O", 0.5868, 0.1302, 0.8173], ["O", 0.0685, 0.3462, 0.5817], ["Si", 0.4161, 0.2708, 0.2792], ["O", 0.9939, 0.7495, 0.6014], ["Si", 0.7644, 0.9723, 0.3571], ["O", 0.4946, 0.9054, 0.7515], ["O", 0.7079, 0.5367, 0.3325], ["Si", 0.7257, 0.2558, 0.8448], ["O", 0.5308, 0.8547, 0.5553], ["O", 0.0946, 0.1932, 0.5014], ["O", 0.7031, 0.8021, 0.6056], ["O", 0.6929, 0.6119, 0.6739], ["Si", 0.0258, 0.5385, 0.3876], ["Si", 0.3665, 0.5887, 0.3028], ["Si", 0.8732, 0.4351, 0.4863], ["O", 0.3729, 0.3462, 0.4249], ["O", 0.2775, 0.4411, 0.3351], ["Mg", 0.9333, 0.196, 0.5277], ["Si", 0.5897, 0.6414, 0.8289], ["O", 0.4717, 0.3705, 0.7051], ["Si", 0.4452, 0.8688, 0.3452], ["O", 0.1458, 0.4888, 0.664], ["O", 0.839, 0.3465, 0.2848], ["O", 0.4083, 0.1647, 0.6081], ["O", 0.8354, 0.9019, 0.3219], ["O", 0.3819, 0.8932, 0.226], ["Si", 0.5645, 0.0737, 0.7593], ["O", 0.7662, 0.9247, 0.2263], ["Si", 0.5241, 0.7786, 0.7358], ["Si", 0.6988, 0.9013, 0.5597], ["O", 0.4421, 0.2942, 0.8006], ["O", 0.438, 0.2609, 0.3384], ["O", 0.9848, 0.6233, 0.3485], ["Si", 0.0284, 0.8198, 0.6582], ["Si", 0.4238, 0.9012, 0.5333], ["O", 0.16, 0.6082, 0.7514], ["Si", 0.2045, 0.3552, 0.2823], ["Si", 0.1876, 0.1375, 0.5275], ["O", 0.3216, 0.9145, 0.5752], ["O", 0.1757, 0.6151, 0.4162], ["O", 0.9035, 0.5119, 0.4316], ["Si", 0.9198, 0.2869, 0.3177], ["O", 0.4671, 0.1305, 0.7336], ["O", 0.7459, 0.4105, 0.8376], ["Si", 0.4634, 0.3001, 0.5712], ["O", 0.3916, 0.6652, 0.7029], ["O", 0.4716, 0.5036, 0.857], ["Mg", 0.8204, 0.6185, 0.3921], ["Si", 0.2614, 0.7763, 0.4371], ["O", 0.0013, 0.9134, 0.2459], ["O", 0.1021, 0.2311, 0.6666], ["Si", 0.1419, 0.2409, 0.7263], ["Si", 0.8153, 0.8574, 0.4529], ["O", 0.3925, 0.8708, 0.4011], ["Si", 0.5968, 0.4444, 0.6642], ["O", 0.5338, 0.4264, 0.2582], ["O", 0.7934, 0.0652, 0.5689], ["Si", 0.8258, 0.5797, 0.8323], ["O", 0.956, 0.9602, 0.8796], ["O", 0.146, 0.8268, 0.4347], ["Si", 0.9705, 0.6038, 0.5789], ["O", 0.8967, 0.4933, 0.623], ["O", 0.8721, 0.5419, 0.5284], ["O", 0.757, 0.8634, 0.5084], ["Si", 0.2343, 0.5434, 0.7161], ["O", 0.5053, 0.2031, 0.4277], ["O", 0.1485, 0.0372, 0.5762], ["Si", 0.4776, 0.0385, 0.2555], ["Si", 0.8409, 0.8635, 0.2627], ["O", 0.8201, 0.1329, 0.3406], ["O", 0.2584, 0.2469, 0.2672], ["O", 0.9631, 0.6377, 0.7968], ["Mg", 0.2955, 0.3871, 0.4791], ["O", 0.5257, 0.695, 0.7858], ["O", 0.2346, 0.1661, 0.7366], ["O", 0.7155, 0.6199, 0.8061], ["O", 0.9996, 0.3908, 0.3656], ["O", 0.343, 0.7153, 0.3197], ["O", 0.2338, 0.0772, 0.3931], ["O", 0.0364, 0.2737, 0.283], ["O", 0.7625, 0.6896, 0.2554], ["O", 0.7288, 0.1333, 0.7409], ["O", 0.5135, 0.0494, 0.504], ["O", 0.1179, 0.6101, 0.5654], ["O", 0.7821, 0.9912, 0.8103], ["O", 0.9113, 0.8643, 0.6704], ["O", 0.5989, 0.8885, 0.346], ["Si", 0.2685, 0.0103, 0.6033], ["O", 0.6716, 0.3479, 0.6693], ["O", 0.8654, 0.2567, 0.8228], ["Si", 0.3928, 0.3314, 0.8533], ["O", 0.4446, 0.9939, 0.3143], ["Si", 0.013, 0.607, 0.7438], ["O", 0.6706, 0.7731, 0.8693], ["Si", 0.6287, 0.5722, 0.2893], ["Si", 0.1346, 0.4839, 0.5416], ["Si", 0.8337, 0.3868, 0.6694], ["H", 0.7253, 0.9814, 0.2368], ["H", 0.3841, 0.8845, 0.1899], ["H", 0.0729, 0.0095, 0.2522], ["H", 0.7107, 0.1952, 0.2538], ["H", 0.9187, 0.75, 0.8908], ["H", 0.7578, 0.2702, 0.9288], ["H", 0.1614, 0.1775, 0.8661], ["H", 0.5129, 0.2466, 0.898]]}, "structure_after_r2scan": {"lattice_angstrom": [[10.97, 0.0, 0.0], [-5.485, 9.5, 0.0], [0.0, 0.0, 26.564]], "sites_fractional": [["W", 0.1649, 0.6457, 0.0618], ["S", 0.8353, 0.3158, 0.0047], ["S", 0.8326, 0.3137, 0.1216], ["W", 0.3329, 0.9815, 0.0615], ["S", 0.999, 0.6471, 0.0032], ["S", 0.0002, 0.6481, 0.1216], ["W", 0.1664, 0.1474, 0.0627], ["S", 0.8331, 0.8141, 0.0032], ["S", 0.8335, 0.8141, 0.1213], ["W", 0.3333, 0.4812, 0.0628], ["S", 0.0004, 0.1478, 0.0035], ["S", 0.9995, 0.1465, 0.122], ["W", 0.5012, 0.8141, 0.0612], ["S", 0.1665, 0.4796, 0.0032], ["S", 0.1666, 0.4812, 0.1218], ["W", 0.4997, 0.3142, 0.0626], ["S", 0.166, 0.9816, 0.0029], ["S", 0.1672, 0.9806, 0.1214], ["W", 0.6665, 0.6473, 0.0623], ["S", 0.3327, 0.3146, 0.0039], ["S", 0.3331, 0.3143, 0.122], ["W", 0.8332, 0.9809, 0.0623], ["S", 0.4999, 0.646, 0.0029], ["S", 0.5007, 0.6488, 0.1214], ["W", 0.6659, 0.1468, 0.0622], ["S", 0.3324, 0.8133, 0.0026], ["S", 0.3334, 0.8133, 0.1188], ["W", 0.833, 0.4819, 0.0628], ["S", 0.4999, 0.1484, 0.0032], ["S", 0.4994, 0.1465, 0.1212], ["W", 0.0002, 0.8144, 0.0622], ["S", 0.6661, 0.4803, 0.0033], ["S", 0.6661, 0.4811, 0.1218], ["W", 0.0012, 0.314, 0.063], ["S", 0.6679, 0.9816, 0.0025], ["S", 0.6657, 0.9802, 0.1209], ["O", 0.0233, 0.7186, 0.7006], ["O", 0.2276, 0.4098, 0.7412], ["Si", 0.8093, 0.9171, 0.8541], ["O", 0.7426, 0.2849, 0.4775], ["Si", 0.0454, 0.3323, 0.6413], ["O", 0.9986, 0.4048, 0.4999], ["O", 0.5583, 0.3045, 0.5253], ["O", 0.8683, 0.6491, 0.8872], ["O", 0.2228, 0.2747, 0.8537], ["O", 0.2891, 0.5122, 0.2506], ["O", 0.7586, 0.7133, 0.4291], ["O", 0.6469, 0.1068, 0.2393], ["O", 0.5424, 0.4393, 0.6065], ["O", 0.3271, 0.2959, 0.5431], ["Si", 0.5706, 0.2077, 0.4815], ["Si", 0.8459, 0.1453, 0.7789], ["O", 0.995, 0.9406, 0.4531], ["O", 0.6918, 0.2117, 0.9025], ["O", 0.6649, 0.8321, 0.7023], ["O", 0.9905, 0.1722, 0.7548], ["O", 0.2765, 0.5244, 0.5171], ["O", 0.8818, 0.2749, 0.6561], ["O", 0.1905, 0.9462, 0.6552], ["O", 0.8949, 0.4543, 0.7231], ["O", 0.4369, 0.1622, 0.2473], ["O", 0.4318, 0.2665, 0.8993], ["O", 0.803, 0.9765, 0.4159], ["O", 0.3192, 0.79, 0.4927], ["Si", 0.3877, 0.2325, 0.3966], ["O", 0.5368, 0.6437, 0.3044], ["Mg", 0.8667, 0.5341, 0.2914], ["Si", 0.4031, 0.2397, 0.7431], ["O", 0.2492, 0.069, 0.4876], ["Si", 0.1525, 0.9803, 0.4394], ["Si", 0.7398, 0.7801, 0.6611], ["O", 0.586, 0.1331, 0.8164], ["O", 0.0668, 0.3491, 0.5807], ["Si", 0.4206, 0.2777, 0.279], ["O", 0.991, 0.7516, 0.6006], ["Si", 0.77, 0.9784, 0.357], ["O", 0.4941, 0.9082, 0.7507], ["O", 0.719, 0.5457, 0.3293], ["Si", 0.7248, 0.2585, 0.8443], ["O", 0.5327, 0.8586, 0.5544], ["O", 0.0975, 0.1987, 0.5003], ["O", 0.7035, 0.8043, 0.6047], ["O", 0.6925, 0.6151, 0.6736], ["Si", 0.03, 0.5421, 0.3864], ["Si", 0.3715, 0.5943, 0.3033], ["Si", 0.8748, 0.4406, 0.4846], ["O", 0.3717, 0.3492, 0.4249], ["O", 0.2805, 0.4467, 0.3356], ["Mg", 0.9344, 0.1999, 0.5258], ["Si", 0.5873, 0.6432, 0.8281], ["O", 0.47, 0.3731, 0.7045], ["Si", 0.4515, 0.8749, 0.3458], ["O", 0.1429, 0.4912, 0.6633], ["O", 0.8451, 0.3531, 0.2833], ["O", 0.4064, 0.1683, 0.6081], ["O", 0.8391, 0.9067, 0.3217], ["O", 0.3838, 0.8977, 0.2283], ["Si", 0.5629, 0.0766, 0.7585], ["O", 0.769, 0.935, 0.2268], ["Si", 0.5225, 0.7809, 0.735], ["Si", 0.7001, 0.9031, 0.5585], ["O", 0.4412, 0.2972, 0.7998], ["O", 0.4424, 0.2695, 0.3385], ["O", 0.9939, 0.6297, 0.3468], ["Si", 0.0267, 0.8221, 0.6573], ["Si", 0.4255, 0.9054, 0.5327], ["O", 0.1589, 0.612, 0.7506], ["Si", 0.2088, 0.3613, 0.2825], ["Si", 0.1899, 0.1419, 0.5264], ["O", 0.3243, 0.9191, 0.5749], ["O", 0.1784, 0.6184, 0.4161], ["O", 0.907, 0.5172, 0.4298], ["Si", 0.9226, 0.2912, 0.3166], ["O", 0.4641, 0.1322, 0.7329], ["O", 0.7441, 0.4127, 0.8365], ["Si", 0.4631, 0.3037, 0.5711], ["O", 0.3899, 0.6676, 0.7018], ["O", 0.4693, 0.5049, 0.8559], ["Mg", 0.8308, 0.6286, 0.3887], ["Si", 0.2629, 0.7799, 0.4367], ["O", 0.0035, 0.9195, 0.2452], ["O", 0.1015, 0.2342, 0.6655], ["Si", 0.14, 0.2437, 0.7255], ["Si", 0.8219, 0.8648, 0.4521], ["O", 0.3938, 0.8764, 0.4011], ["Si", 0.5961, 0.4475, 0.664], ["O", 0.5371, 0.4326, 0.2574], ["O", 0.7966, 0.0672, 0.5673], ["Si", 0.8236, 0.5819, 0.8316], ["O", 0.9526, 0.9634, 0.8777], ["O", 0.1477, 0.831, 0.4345], ["Si", 0.9682, 0.6062, 0.578], ["O", 0.8918, 0.4937, 0.6214], ["O", 0.8732, 0.5472, 0.5266], ["O", 0.7563, 0.8636, 0.5071], ["Si", 0.2325, 0.5465, 0.7153], ["O", 0.5059, 0.2079, 0.4273], ["O", 0.1483, 0.0389, 0.5744], ["Si", 0.4833, 0.0449, 0.2559], ["Si", 0.8436, 0.8718, 0.2617], ["O", 0.8205, 0.1368, 0.3389], ["O", 0.2627, 0.253, 0.2674], ["O", 0.9602, 0.64, 0.7956], ["Mg", 0.2916, 0.3904, 0.4784], ["O", 0.5233, 0.6961, 0.7846], ["O", 0.2324, 0.1688, 0.7358], ["O", 0.7137, 0.6227, 0.8053], ["O", 0.0012, 0.3929, 0.3654], ["O", 0.3491, 0.7221, 0.3199], ["O", 0.2357, 0.0812, 0.3923], ["O", 0.0408, 0.2784, 0.2829], ["O", 0.7631, 0.6988, 0.253], ["O", 0.7269, 0.137, 0.7395], ["O", 0.5158, 0.0528, 0.5029], ["O", 0.1163, 0.6131, 0.5654], ["O", 0.7781, 0.9928, 0.8085], ["O", 0.9105, 0.8677, 0.6698], ["O", 0.6031, 0.89, 0.3496], ["Si", 0.268, 0.0133, 0.6024], ["O", 0.67, 0.3502, 0.6692], ["O", 0.864, 0.2593, 0.8216], ["Si", 0.3902, 0.3328, 0.8525], ["O", 0.4575, 0.0034, 0.3151], ["Si", 0.011, 0.6091, 0.743], ["O", 0.6668, 0.7756, 0.8681], ["Si", 0.6342, 0.5793, 0.2876], ["Si", 0.1342, 0.4879, 0.5413], ["Si", 0.8318, 0.3884, 0.6684], ["H", 0.7308, 0.9954, 0.2356], ["H", 0.3807, 0.8827, 0.1924], ["H", 0.0759, 0.0166, 0.2487], ["H", 0.7157, 0.2021, 0.2511], ["H", 0.9165, 0.7507, 0.891], ["H", 0.7579, 0.268, 0.9286], ["H", 0.158, 0.1806, 0.8655], ["H", 0.51, 0.2498, 0.8992]]}, "definitions": "The barrier for holes is the channel's valence edge less the insulator's, and that for electrons is the insulator's conduction edge less the channel's. By our own rule, the glass's valence edge passes over one filled level for every 20 anions, which in oxides usually puts it 0.2 to 0.7 eV under the highest, and with nitrogen can put it further. Its conduction edge passes over up to as many empty levels that are spread over fewer than ten atoms.", "run_times": ["r²SCAN and HSE06 on the channel in our DFT code, 2 runs (3 to 12 atoms): 22 to 28 s each on 16 vCPUs (AMD EPYC, Intel Xeon).", "melt, quench and vibrations of the glass with PET-MAD, 6 runs (116 atoms): 1,085 to 1,237 s each on 4 vCPUs (Intel Xeon).", "r²SCAN relaxation of the glass in our DFT code, 6 runs (116 atoms): 180 to 485 s each on 16 vCPUs (AMD EPYC, Intel Xeon).", "levels of the glass in our DFT code, once with HSE06 and twice with dielectric-dependent PBE0, 6 runs (116 atoms): 208 to 313 s each on 16 vCPUs (AMD EPYC).", "melt and quench of the film with PET-MAD, 16 runs (140 atoms): 2,086 to 3,187 s each on 4 vCPUs (AMD EPYC).", "relaxation of the sheet on the film with PET-MAD and D3, 16 runs (176 atoms): 417 to 777 s each on 4 vCPUs (AMD EPYC).", "r²SCAN+rVV10 relaxation of the stack in our DFT code, 16 runs (176 atoms): 68 to 147 s each on 16 vCPUs (AMD EPYC, Intel Xeon)."]}